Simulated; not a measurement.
{"formula": "La2Hf2O5Se2", "space_group": "I4/mmm", "property": "lattice thermal conductivity", "of": {"temperature_K": 600}, "method": {"name": "the phonons' Boltzmann equation with three-phonon, four-phonon and isotope scattering, and wave-like tunnelling between branches, on forces from r²SCAN", "program": "The DFT code, phono3py 4.13 and FourPhonon 1.3, with our own scripts for the force constants", "known_error": "In our test of r²SCAN near 300 K on 7 crystals with such strongly damped phonons, it was typically a factor of 1.4 from the measured value, and mostly too low."}, "notes": ["The crystal is taken as perfectly ordered, and any mixing of its elements on one kind of site, as in a solid solution, would usually lower the conductivity, and greatly if their masses differ widely.", "The conductivity is a mean over directions, for the perfect lattice as it is at 0 K, whether or not that survives to this temperature.", "The force constants were fitted to the forces in 80 randomly displaced supercells, with Born charges found by perturbation theory with r²SCAN.", "The strongest bonds set the cubic forces' share, which says little of a loosely held atom.", "The carriers' medians are weighted by the heat that each mode carries, and that of the free path needn't be the product of the other two. These medians follow whichever modes still carry the heat, so more scattering can raise them.", "The carriers' speed along a direction is only its part that way, and the figures that name no direction are of the mean.", "Branches are counted from the lowest at each wavevector.", "The phonons' mesh has 726 wavevectors, and a listed mode's share of the heat is that of all its equivalent wavevectors together. The modes nearest Γ also stand for the longer waves that the mesh misses, so their shares, and those of the lowest frequencies, depend on the mesh.", "Tunnelling between branches is in the conductivity, and is left out of the shares of the heat and of the medians.", "Wavevectors q are in the reciprocal axes of the conventional cell.", "The values leave out spin–orbit coupling.", "The remaining notes are on the crystal's structure and ground state.", "The gap in r²SCAN is typically 20 to 30% too narrow, by our tests.", "With spin–orbit coupling a gap in r²SCAN is usually too narrow, so it needn't be nearer the real one than the gap without."], "caution": "Some of these results are doubtful; see the notes after them.", "structure": {"cell": {"a": 4.061, "c": 24.788}, "sites": [["La", "4e", 0, 0, 0.3361], ["Hf", "4e", 0, 0, 0.0779], ["O", "2a", 0, 0, 0], ["O", "8g", 0, 0.5, 0.0983], ["Se", "4e", 0, 0, 0.2037]], "relaxed_in": "r²SCAN", "starting_structure": "a calculated one from the Open Quantum Materials Database"}, "values": {"conductivity_W_per_m_K": 3.9, "conductivity_by_axis_W_per_m_K": {"a": 4.9, "b": 4.9, "c": 1.7}, "isotopically_pure_conductivity_W_per_m_K": 3.9, "conductivity_in_100_nm_grains_W_per_m_K": 3.0, "conductivity_by_axis_within_one_100_nm_grain_W_per_m_K": {"a": 3.9, "b": 3.9, "c": 1.1}, "frequency_below_which_heat_is_carried_in_100_nm_grains_cm-1": {"50%": 78, "90%": 322}, "percent_of_heat_by_the_lowest_three_branches_in_100_nm_grains": 43, "lattice_thermal_diffusivity_mm2_per_s": 1.8, "isochoric_heat_capacity_MJ_per_m3_K": 2.13, "heat_carriers": {"median_free_path_nm": 19, "median_speed_km_per_s": 2.4, "median_lifetime_ps": 7.1, "percent_of_heat_capacity_that_carries_half_the_heat": 1.6}, "heat_carriers_along_the_best_direction": {"median_speed_km_per_s": 2.0, "median_lifetime_ps": 6.5, "percent_of_heat_capacity_that_carries_half_the_heat": 1.3}, "heat_carriers_along_the_worst_direction": {"median_speed_km_per_s": 1.9, "median_lifetime_ps": 20, "percent_of_heat_capacity_that_carries_half_the_heat": 0.08}, "frequency_below_which_heat_is_carried_cm-1": {"50%": 61, "90%": 273}, "percent_of_heat_by_frequency_cm-1": {"0 to 50": 37, "50 to 100": 35, "100 to 150": 11, "150 to 200": 5, "200 to 250": 1, "250 to 300": 3, "300 to 350": 3, "350 to 400": 2, "over 400": 4}, "percent_of_heat_by_branch": {"1": 18, "2": 21, "3": 14, "4": 10, "5": 9, "6": 3, "7 to 33": 25}, "modes_that_carry_the_most_heat": [{"branch": 1, "at": "q = (1/11, 0, 0)", "equivalent_wavevectors": 4, "frequency_cm-1": 18, "speed_km_per_s": 2.6, "lifetime_ps": 79, "percent_of_heat": 3.6}, {"branch": 3, "at": "q = (1/11, 0, 0)", "equivalent_wavevectors": 4, "frequency_cm-1": 41, "speed_km_per_s": 5.3, "lifetime_ps": 19, "percent_of_heat": 3.5}, {"branch": 3, "at": "q = (1/11, 0, 1/3)", "equivalent_wavevectors": 8, "frequency_cm-1": 45, "speed_km_per_s": 5.0, "lifetime_ps": 12, "percent_of_heat": 3.3}, {"branch": 2, "at": "q = (1/11, 0, 1/3)", "equivalent_wavevectors": 8, "frequency_cm-1": 28, "speed_km_per_s": 3.3, "lifetime_ps": 22, "percent_of_heat": 2.5}, {"branch": 2, "at": "q = (0, 0, 1/3)", "equivalent_wavevectors": 2, "frequency_cm-1": 10, "speed_km_per_s": 2.2, "lifetime_ps": 280, "percent_of_heat": 2.3}, {"branch": 1, "at": "q = (0, 0, 1/3)", "equivalent_wavevectors": 2, "frequency_cm-1": 10, "speed_km_per_s": 2.2, "lifetime_ps": 280, "percent_of_heat": 2.3}, {"branch": 2, "at": "q = (1/11, 1/11, 1/3)", "equivalent_wavevectors": 8, "frequency_cm-1": 36, "speed_km_per_s": 3.0, "lifetime_ps": 23, "percent_of_heat": 2.0}, {"branch": 2, "at": "q = (1/11, 0, 0)", "equivalent_wavevectors": 4, "frequency_cm-1": 26, "speed_km_per_s": 3.4, "lifetime_ps": 24, "percent_of_heat": 1.9}], "heat_capacity_weighted_anharmonic_linewidth_percent_of_frequency": 4.3, "cubic_forces_at_classical_thermal_displacements_percent_of_harmonic": 22, "four_phonon_percent_of_heat_carrying_phonons_scattering": 12, "tunnelling_percent_of_conductivity": 8}, "ground_state": {"method": "r²SCAN", "program": "dft", "energy_above_hull_meV_per_atom": 15, "magnetic_order": "none"}, "notes_on_the_results": {"notes": ["The conductivity would be 15% higher without four-phonon scattering, and 1% lower in the relaxation-time approximation.", "Our own correction for the longest sound waves, which phono3py's mesh samples poorly, gives 9% of the conductivity.", "The grains' walls are taken to scatter every phonon. The conductivity in grains includes 0.30 W/(m K) of tunnelling, which was calculated again with the walls' scattering added to the modes' widths. The values by axis within one grain include tunnelling.", "Tunnelling isn't calculated again for the mean values without four-phonon scattering and with one isotope of each element, but is held at 0.30 W/(m K).", "By the fitted force constants, the lowest optical mode at Γ is 44 cm⁻¹, moving the atoms mostly perpendicular to c, with 45% of its kinetic energy on Hf, 35% on La and 13% on Se; and the lowest mode of the waves that double the cell, at the zone-boundary point q = (0, 0, 1), is 25 cm⁻¹, moving the atoms mostly perpendicular to c, with 36% of its kinetic energy on Hf, 35% on La and 21% on Se. Under 40 cm⁻¹ the fit can be off by tens of cm⁻¹, and can hide a weak instability. A mode can be low because its atoms are heavy, so these shares needn't show which atom is held most loosely.", "At 600 K its phonons are strongly damped. Heat then also shifts their frequencies, which is left out, and can change the value by a third or more.", "A separate calculation of its harmonic spectrum, by frozen waves, found no imaginary mode at its own wavevectors."]}, "run_times": {"this_property": ["Drawing of randomly displaced supercells: 1 s on 4 vCPUs (AMD EPYC).", "r²SCAN single point, 82 runs: from 14 s (33 atoms, 3 k-points) to 46 s (55 atoms, 4 k-points) on 4 vCPUs (AMD EPYC), summing to 42 min.", "r²SCAN single point, 2 runs (55 atoms, 2×2×2 k-mesh): 19 to 21 s each on 16 vCPUs (AMD EPYC).", "r²SCAN DFPT permittivity and Born charges with their ground state (11 atoms, 100 k-points, further k-points of its own for the field's response): 22 s on 16 vCPUs (AMD EPYC).", "phono3py and FourPhonon, phonon Boltzmann transport with three-phonon scattering and randomly sampled four-phonon processes, after a fit of force constants to given forces (11 atoms, 726 three-phonon q-points): 3.1 min on 16 vCPUs (Intel Xeon).", "Together these used 3.9 vCPU-hours."]}}